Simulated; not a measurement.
{"formula": "Pd5Al3", "space_group": "Pbam", "property": "surface energy and work function", "of": {"face": "(1 0 0)", "termination": "Pd, with Al at 0.12 Å beneath it as cut"}, "method": {"name": "r²SCAN on a slab", "program": "dft", "known_error": "In our r²SCAN tests, work functions were 0.2 eV too low on average and up to 0.7 (37 faces of 16 crystals), and five elements' mean surface energies within 21% of measurement; compounds' are untested."}, "notes": ["The surface stress is rough: in our test on one face of a metal, it went from 0.8 to 1.9 N/m with the mesh and the thickness.", "The cut breaks 28.2 Pd–Al (2.58 to 2.84 Å) and 23.5 Pd–Pd (2.71 to 2.88 Å) bonds per nm², for the two new faces together.", "The slab is bare and stoichiometric. A learned potential (PET-OMat) chose its cut and starting positions, from which r²SCAN relaxed it. A reconstruction may have been missed, and no other thickness was tried."], "caution": "The crystal's structure or ground state is in some doubt; see the notes after the results.", "values": {"surface_energy_J_per_m2": 1.68, "work_function_eV": 4.46, "tensile_surface_stress_averaged_over_directions_N_per_m": 1.3, "outer_atoms_move_out_from_slab_middle_A": {"Pd": -0.18}}, "structure": {"cell": {"a": 5.376, "b": 10.51, "c": 4.045}, "sites": [["Pd", "2a", 0, 0, 0], ["Pd", "4g", 0.096, 0.2673, 0], ["Pd", "4h", 0.187, 0.6061, 0.5], ["Al", "2c", 0, 0.5, 0], ["Al", "4h", 0.1641, 0.8581, 0.5]], "relaxed_in": "r²SCAN", "starting_structure": "a calculated one from the Materials Project", "slab": {"atoms": 32, "thickness_A": 10.8, "surface_cell": {"a": 4.04, "b": 10.51, "gamma": 90.0}}}, "ground_state": {"method": "r²SCAN", "program": "dft", "energy_above_hull_meV_per_atom": 0, "magnetic_order": "none"}, "notes_on_the_results": {"notes": ["The remaining notes are on the crystal's structure and ground state.", "Learned potentials relaxed some other structures of this formula and put them higher, and DFT didn't calculate them, so one may still be lower."]}, "run_times": {"this_property": ["The learned potential PET-OMat, first guess at the structure, which DFT may not use (16 atoms): 11 s on 4 vCPUs (AMD EPYC).", "The learned potential PET-OMat, screening and relaxations of candidate slabs, 4 runs: from 35 s (at most 112 atoms, 1 face) to 3.2 min (at most 112 atoms, 14 faces) on 16 vCPUs, summing to 5.8 min.", "r²SCAN relaxation in a fixed cell, 3 runs (cell with vacuum): from 89 s (16 atoms, 63 k-points, 6 steps) to 18 min (80 atoms, 16 k-points, 4 steps) on 16 vCPUs, summing to 23 min.", "r²SCAN single point, 6 runs: from 19 s (16 atoms, 1,078 k-points) to 3.2 min (80 atoms, 36 k-points, cell with vacuum) on 16 vCPUs (AMD EPYC), summing to 6.2 min.", "Together these used 9.4 vCPU-hours.", "These runs were for 3 cuts of its faces together."]}}